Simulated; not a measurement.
{"formula": "Ca4PdAu3", "space_group": "Pmm2", "property": "optical response and colour of a metal", "method": {"name": "r²SCAN", "program": "dft", "known_error": "In our tests on 21 metals, its reflectance near 633 nm missed the measured one by 4 percentage points in the median, but by 19 to 28 in copper, TiN and AuAl₂, and in an earlier test by 38 in VN."}, "notes": ["The spectrum is that of independent particles, without local fields or spin–orbit coupling. The free electrons' damping isn't calculated, but taken as 0.1 eV. The transitions between bands are smeared by 0.1 eV, and their lifetimes, which would smooth peaks and dips, are left out.", "A reflectance is a flat surface's at normal incidence, and the colour is that of its mirror reflection in daylight. They and ε are means over polarisations. The film is free-standing and has that mean ε, and the sunlight is AM1.5G. The sphere is far smaller than the wavelength, and a value for a range is a mean over photon energy.", "r²SCAN puts the filled d bands of Au too high, so any transitions from them begin too low, in a true metal by some tenths of an eV.", "The lowest plasmon is taken as the first energy at which ε₁ rises through zero with an ε₂ under 2, or under 5 if that zero is sharp. The strongest peak of energy loss can lie far higher. Over 8 eV ε₁ often grazes zero, so the plasmon can be many eV wide, and another zero could have counted. Its energy hasn't been tested against measurement."], "values": {"unscreened_plasma_energy_of_free_electrons_eV": 4.05, "least_unscreened_plasma_energy_over_polarisations_eV": 3.3, "polarisation_of_plasmon_and_onset": "along b", "lowest_plasmon_eV": 8.34, "interband_onset_eV": null, "reflectance_percent": {"450 nm": 45, "550 nm": 49, "633 nm": 55, "650 nm": 54}, "permittivity_at_633_nm": {"ε1": -4.4, "ε2": 12}, "interband_ε2": {"0.5 eV": 38, "0.75 eV": 24, "1 eV": 22, "1.25 eV": 17, "1.5 eV": 13, "2 eV": 12, "3 eV": 7.0, "5 eV": 4.3}, "plasmonic_quality_−ε1/ε2_at_633_nm": 0.36, "colour_CIELAB": {"L*": 76, "a*": 2, "b*": 5, "C*": 6}, "sunlight_absorbed_by_an_opaque_piece_percent": 42, "daylight_through_a_10_nm_film_percent": 40, "width_of_hyperbolic_range_eV": 0.0, "absorption_of_a_small_sphere_in_water_um2_per_um3": {"400 to 700 nm": 30, "700 to 1350 nm": 8.5}, "mean_interband_ε2_from_800_to_2500_nm": 21}, "structure": {"cell": {"a": 4.015, "b": 4.524, "c": 10.911}, "sites": [["Ca", "1a", 0, 0, 0], ["Ca", "1b", 0, 0.5, 0.2891], ["Ca", "1c", 0.5, 0, 0.5122], ["Ca", "1d", 0.5, 0.5, 0.7845], ["Pd", "1a", 0, 0, 0.7238], ["Au", "1b", 0, 0.5, 0.5697], ["Au", "1c", 0.5, 0, 0.2269], ["Au", "1d", 0.5, 0.5, 0.0666]], "relaxed_in": "r²SCAN", "starting_structure": "a calculated one from the Open Quantum Materials Database"}, "ground_state": {"method": "r²SCAN", "program": "dft", "energy_above_hull_meV_per_atom": 2, "magnetic_order": "none"}, "notes_on_the_results": {"notes": ["The free electrons' plasma energy is 4.05 eV (3.7 along a, 4.9 along b and 3.3 along c). The plasmon is given for light polarised along b, where the crystal conducts best. With the transitions between bands, the lowest plasmon lies at 8.34 eV, where that polarisation's ε₁ rises through zero and ε₂, with the free electrons' part, is 1.3.", "For light polarised along b, the ε₂ of the transitions between bands is already over 1 at 0.3 eV, the lowest energy that is looked at, so no onset is given. A clear window, in which it stays under 1 just above the plasmon, is looked for only where the plasmon lies under 5 eV.", "At 633 nm, depending on the polarisation, it reflects 49% along a, 57% along b and 57% along c, a contrast of 8 points.", "The absorption of a small sphere of it in water has no strong, clear peak between 0.5 and 5 eV, but rises to 72 μm² per μm³ by 5 eV. The sphere's plasmon needs ε₁ near −3.5 and a small ε₂.", "From 3.68 eV to 6.72 eV, ε₁ is negative for one polarisation and positive for another. But to count as hyperbolic it has to be larger in size than ε₂ in both, and no such range is 0.05 eV wide. Within that stretch it comes nearest at 4.00 eV, where ε is 1.8 + 3.0i along a, −1.9 + 4.6i along b and −1.6 + 4.6i along c."]}, "run_times": {"this_property": ["r²SCAN single point with independent-particle optics (8 atoms, 288 k-points, 81 empty bands, k·p interpolation between the k-points): 75 min on 4 vCPUs (AMD EPYC)."]}}